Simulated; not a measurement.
{"formula": "Ag4Ga2Al", "space_group": "P-1", "property": "plasma frequency and Fermi velocity", "method": {"name": "r²SCAN", "program": "The DFT code and BoltzTraP2 26.3.1", "known_error": "In our tests on 28 metals, its plasma frequencies missed the measured ones by 13% in the median and were mostly too high, most of all in the magnets Fe and FeSn, at 1.7 and 2.6 times the measured."}, "notes": ["BoltzTraP2 interpolated the bands from 7658 irreducible k-points. The sums over the Fermi surface are at 300 K, without spin–orbit coupling. The plasma frequency is Drude's, unscreened. All electrons are taken to have one mean free path λ, which isn't calculated. Correlations that make electrons heavier are left out."], "values": {"plasma_frequency_eV": 6.92, "rms_fermi_velocity_1e5_m_per_s": 10.9, "resistivity_times_mean_free_path_1e-16_ohm_m2": 11.8, "lowest_plasma_frequency_eV": 6.29, "highest_plasma_frequency_eV": 7.31, "resistivity_times_mean_free_path_along_best_axis_1e-16_ohm_m2": 10.6, "resistivity_times_mean_free_path_along_worst_axis_1e-16_ohm_m2": 14.3}, "structure": {"cell": {"a": 4.855, "b": 5.073, "c": 5.063, "alpha": 103.51, "beta": 97.57, "gamma": 100.15}, "sites": [["Ag", "2i", 0.282, 0.1451, 0.5693], ["Ag", "2i", 0.4248, 0.7174, 0.8577], ["Ga", "2i", 0.1451, 0.5751, 0.2801], ["Al", "1a", 0, 0, 0]], "relaxed_in": "r²SCAN", "starting_structure": "a calculated one from the Alexandria database"}, "ground_state": {"method": "r²SCAN", "program": "dft", "energy_above_hull_meV_per_atom": 70, "magnetic_order": "none"}, "notes_on_the_results": {"notes": ["The plasma frequency is 7.31 eV at 16° from the normal to the ab plane, 7.11 at 19° from b and 6.29 at 27° from [110], with a root mean square of 6.92. On their own k-mesh, these sums have 0.26 states per eV and atom at the Fermi level.", "The resistivity times λ is 10.6 × 10⁻¹⁶ Ω m² at 15° from the normal to the ab plane, 11.1 at 17° from b and 14.3 at 28° from [110], with a harmonic mean of 11.8."]}, "run_times": {"this_property": ["r²SCAN single point with band energies, 13 runs (7 atoms, 420 k-points): from 12 s (bands at 338 k-points) to 23 s (bands at 1,276 k-points) on 16 vCPUs (AMD EPYC), summing to 3.8 min.", "BoltzTraP2, band interpolation and Boltzmann transport, 3 runs (7 atoms): from 8 s (4 bands, 338 irreducible k-points) to 42 s (5 bands, 2,776 irreducible k-points) on 4 vCPUs (AMD EPYC), summing to 60 s.", "BoltzTraP2, band interpolation and Boltzmann transport (7 atoms, 5 bands, 7,658 irreducible k-points): 3.0 min on 32 vCPUs (AMD EPYC).", "Together these used 2.7 vCPU-hours."]}}